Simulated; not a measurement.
{"formula": "Ba2FeS3", "space_group": "Pnma", "property": "electric field gradients and quadrupole couplings", "method": {"name": "r²SCAN+rVV10", "program": "dft", "known_error": "In our tests on 74 crystals, none a known magnet or with a U, 83 quadrupole couplings lay typically 10% from the measured ones, but small ones can be far off, and in four salts with nearly degenerate d orbitals Fe's Mössbauer splittings were mostly 1.6 to 3 times too large."}, "notes": ["The gradients are for atoms at rest. Vzz is the tensor's principal value of largest size. A coupling is the size of eQVzz/h, for the isotope's tabulated quadrupole moment Q (Stone, IAEA, INDC(NDS)-0833, 2021). A site's number counts its element's sites in the structure's order.", "The gradients are those of the magnetic state, whose order, uneven filling of the orbitals or slight distortion can give a site a gradient or an asymmetry that the structure's symmetry forbids. Where it makes a site's atoms differ, the largest is given. An NQR line leaves out the hyperfine field of that order, which would split it.", "The remaining notes are on the crystal's structure and ground state.", "r²SCAN's large moments can open a gap in a chalcogenide or pnictide of Fe, Co or Ni that is really a metal, as FeSe is, though a real gap may also be over twice as wide.", "r²SCAN+rVV10 can choose the wrong magnetic order, or give one to a crystal that really has none.", "r²SCAN puts the magnetic metals Cr, Fe and Co too low in energy beside many of their compounds, so this crystal's energy above the hull may be too high."], "caution": "Some of these results are doubtful; see the notes after them.", "values": {"sites": {"Ba1": {"Vzz_1e21_V_per_m2": -6.91, "asymmetry": 0.93, "isotope": "137Ba", "quadrupole_coupling_size_MHz": 39.4, "highest_NQR_line_MHz": 22.4}, "Ba2": {"Vzz_1e21_V_per_m2": 0.61, "asymmetry": 0.48, "isotope": "137Ba", "quadrupole_coupling_size_MHz": 3.48, "highest_NQR_line_MHz": 1.81}, "Fe": {"Vzz_1e21_V_per_m2": -12.5, "asymmetry": 0.18}, "S1": {"Vzz_1e21_V_per_m2": 2.82, "asymmetry": 0.12, "Vzz_axis": "towards a neighbouring Fe", "isotope": "33S", "quadrupole_coupling_size_MHz": 4.73, "highest_NQR_line_MHz": 2.37}, "S2": {"Vzz_1e21_V_per_m2": 4.94, "asymmetry": 0.41, "Vzz_axis": "along b", "isotope": "33S", "quadrupole_coupling_size_MHz": 8.28, "highest_NQR_line_MHz": 4.25}, "S3": {"Vzz_1e21_V_per_m2": 2.97, "asymmetry": 0.29, "Vzz_axis": "towards a neighbouring Fe", "isotope": "33S", "quadrupole_coupling_size_MHz": 4.98, "highest_NQR_line_MHz": 2.52}}}, "structure": {"cell": {"a": 12.132, "b": 4.218, "c": 12.316}, "sites": [["Ba", "4c", 0.0109, 0.25, 0.1735], ["Ba", "4c", 0.1737, 0.25, 0.5232], ["Fe", "4c", 0.2562, 0.25, 0.8032], ["S", "4c", 0.1357, 0.25, 0.9474], ["S", "4c", 0.2723, 0.25, 0.2171], ["S", "4c", 0.4394, 0.25, 0.8598]], "relaxed_in": "r²SCAN+rVV10", "starting_structure": "a calculated one from the Open Quantum Materials Database"}, "ground_state": {"method": "r²SCAN+rVV10", "program": "dft", "energy_above_hull_meV_per_atom": 10, "magnetic_order": "antiferromagnetic"}, "notes_on_the_results": {"notes": ["By Löwdin's projections, S1's p orbital along the axis of Vzz holds 1.59 electrons, and the two across it 1.63 each on average; S2's p orbital along the axis of Vzz holds 1.58 electrons, and the two across it 1.65 each on average; S3's p orbital along the axis of Vzz holds 1.59 electrons, and the two across it 1.63 each on average. These counts move charge from anions to cations, so they compare only between sites with like neighbours, and to about 0.03 electron. In our tests an imbalance of under 0.2 electron followed the gradient poorly.", "Where the asymmetry is near 1, Vzz's sign and axis say little."]}, "run_times": {"this_property": ["r²SCAN+rVV10 single point with electric field gradients (48 atoms, 45 k-points, spin-polarised): 2.5 min on 16 vCPUs (AMD EPYC).", "r²SCAN+rVV10 single point (48 atoms, 45 k-points, spin-polarised): 2.3 min on 16 vCPUs (AMD EPYC).", "Together these used 78 vCPU-minutes."]}}